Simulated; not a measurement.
{"formula": "MnPdPtGa", "space_group": "I-4m2", "property": "magnetocrystalline anisotropy and orbital moments", "method": {"name": "r²SCAN with spin–orbit coupling, in the projected form, by second variation, summed by tetrahedra, without the spins' canting", "program": "dft", "known_error": "On 20 ferromagnetic metals in our tests, given their measured structures and orders, it had the measured easy direction for 16 and the anisotropy constant within a factor of two for 10, but another order can reverse its sign. r²SCAN has no unique form for spins that can tilt. On 60 random magnets with small cells, in the DFT code but with smearing, older PAW data and coarser k-meshes, the spin–orbit part in its multicollinear form, which we trust less, differed from the projected form's by a median of 21%, and had the other sign for 6."}, "notes": ["In the calculated order, spins are opposed in half of the Mn–Mn pairs at 4.30 Å and in all at 4.53 Å. The real crystal's pattern can be another.", "With so heavy an element, second variation can be a third off a self-consistent result.", "The remaining notes are on the crystal's structure and ground state.", "r²SCAN can give a metal moments that are too large, or that the real one lacks, and can choose the wrong order."], "caution": "The crystal's structure or ground state is in some doubt; see the notes after the results.", "structure": {"cell": {"a": 4.528, "c": 5.733}, "sites": [["Mn", "2a", 0, 0, 0], ["Pd", "2c", 0, 0.5, 0.25], ["Pt", "2d", 0, 0.5, 0.75], ["Ga", "2b", 0, 0, 0.5]], "relaxed_in": "r²SCAN", "starting_structure": "a calculated one from the Alexandria database"}, "values": {"anisotropy_constant_MJ_per_m3": 5.02, "anisotropy_energy_meV_per_magnetic_atom": 1.8, "easy_axis": "c", "direction_is_clear_of_the_k_point_error": true, "orbital_moments_μB": {"spins along c": {"Mn": 0.017}, "spins along a": {"Mn": 0.026}}}, "ground_state": {"method": "r²SCAN", "program": "dft", "energy_above_hull_meV_per_atom": 54, "magnetic_order": "antiferromagnetic"}, "notes_on_the_results": {"notes": ["Spin–orbit coupling is added to the collinear state by second variation. In r²SCAN the spin moments within atomic spheres are Mn ±4.06 μB.", "The easy axis is c. Spins at right angles to it, along a, cost 1.84 meV per magnetic atom more, so K = 5.02 MJ/m³, to within about 0.06 from the k-points and how they are summed.", "In meV per magnetic atom, the energy along a less that along c is made of +1.81 from spin–orbit coupling in second variation with smearing, +0.02 from removing the smearing and +0.01 from the dipolar fields between the atoms (without a sample's shape). Half the change in each element's spin–orbit energy is Mn −0.03, Pd +0.11, Pt +1.69, Ga −0.02. That splits what two elements cause together equally between them, and would add up to the first part if second order were exact.", "Orbital moments are means over a site's atoms, projected on orthogonalised (Löwdin) atomic orbitals, in second variation, and positive where parallel to the atom's spin.", "The dipolar part is summed over the spin density of the run without spin–orbit coupling. It leaves out each atom's field on itself, taking an atom to be all the points that lie nearest to it.", "In its projected form, r²SCAN sees the spin density only along the direction that is being tested, so a tilt of the spins away from that direction has no exchange field. Symmetry lets the spins cant when they lie along some of these directions. The projected form leaves out the energy of that canting, which can exceed the whole anisotropy, and reverse its sign.", "The finest k-mesh has 1,728 points. The directions' energies are summed on it by tetrahedra, which have no smearing but converge more slowly with the k-mesh. The density, the spin and orbital moments and the elements' shares have a Gaussian smearing of 0.1 eV. The PAW data and the cutoff, of 627 eV, are the defaults of the DFT code.", "The anisotropy is for 0 K, and includes the dipolar energy. We haven't tested the orbital moments against measurements. The anisotropy belongs to the distorted crystal, and can be quite different in space group F-43m, with which the relaxation began.", "The remaining notes are on the crystal's structure and ground state.", "The crystal's relaxation began in space group F-43m with 4 atoms in the primitive cell, and didn't keep that symmetry.", "Against the structure on which the magnetic orders were first compared, the lowest one's relaxation strains the crystal by up to 7.4%."]}, "run_times": {"this_property": ["r²SCAN single point (16 atoms, 6×6×6 k-mesh, spin-polarised): 80 s on 8 vCPUs (Intel Xeon).", "NumPy and SciPy, dipolar sum over the spin density: 14 s on 8 vCPUs (Intel Xeon).", "r²SCAN single point with force-theorem magnetic anisotropy, continued from the converged state (16 atoms, 6×6×6 k-mesh, 12×12×12 k-mesh for the non-self-consistent bands, spin-polarised): 19 min on 8 vCPUs (Intel Xeon).", "Together these used 2.7 vCPU-hours."]}}